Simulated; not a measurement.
{"formula": "Fr4PtS", "space_group": "P4/mmm", "property": "refractive index and optical absorption", "method": {"name": "r²SCAN by independent particles, moved to HSE06's gap, without excitons, local fields, phonons or spin–orbit coupling", "program": "dft", "known_error": "In our tests on 54 crystals with direct gaps over 1.2 eV, it missed the refractive index measured below the gap by 3% on average, while Abbe numbers were about a quarter too high, and absorption near the edge was often only half the measured."}, "notes": ["If p, d or f levels of Pt form a band edge, spin–orbit coupling mixes them, which can brighten a weak or forbidden transition, though not one that parity forbids, and can shrink the spread between polarisations.", "The onsets share the error of HSE06's gap. In our tests on nine compounds of Pd, Pt or Ir without moments, none an oxide, fluoride or chloride, HSE06 missed the measured gap by 0.3 eV on average, either way.", "The remaining notes are on the crystal's structure and ground state.", "Nearly all the compounds of Fr from which the hull is built are copies of like elements' compounds, so a missing competing phase is likelier than usual.", "In an intermetallic compound, boride, carbide or silicide of a transition metal, the gap in r²SCAN can be too wide as well as too narrow.", "With spin–orbit coupling a gap in r²SCAN is usually too narrow, so it needn't be nearer the real one than the gap without."], "caution": "Some of these results are doubtful; see the notes after them.", "values": {"refractive_index_at_long_wavelengths": 2.17, "electronic_permittivity": 4.72, "refractive_index_at_589_nm": 2.42, "refractive_index_at_589_nm_by_polarisation": {"across c": 2.43, "along c": 2.39}, "birefringence_at_long_wavelengths": 0.013, "birefringence_at_589_nm": 0.034, "abbe_number": null, "onset_of_direct_absorption_at_1_per_μm_eV": 1.96, "onset_above_band_gap_eV": 0.41, "onset_of_direct_absorption_at_10_per_μm_eV": 2.96, "direct_absorption_at_589_nm_per_μm": 1.4, "efficiency_of_an_ideal_solar_cell_0.5_μm_thick_by_direct_absorption_percent": 16.9}, "structure": {"cell": {"a": 5.878, "c": 8.283}, "sites": [["Fr", "4i", 0, 0.5, 0.2493], ["Pt", "1a", 0, 0, 0], ["S", "1d", 0.5, 0.5, 0.5]], "relaxed_in": "r²SCAN", "starting_structure": "a guess, made by putting other elements into another crystal's structure, with its cell estimated from like compounds, by learned potentials and a fit to DFT's volumes"}, "ground_state": {"method": "r²SCAN", "program": "dft", "energy_above_hull_meV_per_atom": 48, "magnetic_order": "none"}, "notes_on_the_results": {"notes": ["Every transition is moved up by 0.66 eV, which makes the least direct gap 1.83 eV, as in HSE06. The band gap in HSE06 is 1.55 eV, and without phonons nothing is absorbed between the two.", "The transition across r²SCAN's least direct gap, at Z, is weak: its Kane energy 2|p|²/m is 0.48 eV, as a mean over polarisations (0.71 across c and 0.00 along c). That is summed over the 2 transitions within about 0.03 eV of the lowest. The first transition at that point whose mean Kane energy is 1 eV or more lies 0.92 eV higher.", "Some polarisation reaches 1 per μm at 1.88 eV, and at 2.73 eV all of them do, a spread of 0.85 eV. By axis, it is first reached at 1.88 eV across c and 2.73 eV along c.", "Up to 9 eV, the mean ε₂, smoothed by 0.1 eV, has peaks of 7.2 at 3.7 eV and 3.2 at 6.1 eV.", "Light of 589 nm lies above the direct gap, so the index there is the real part of a complex one, which we haven't tested and which can change fast with the wavelength. The mean index rises by 0.2051 from 656 to 486 nm, for an Abbe number of 6.9, which doesn't count, since the crystal absorbs at or near those wavelengths.", "Sunlight (AM1.5G) offers 27.3 mA/cm² above the band gap of 1.55 eV, of which a film 500 nm thick on a mirror, with no reflection at its front, absorbs 14.9 by direct transitions. With only the radiative loss of a perfect absorber with that gap, a film's efficiency would be 16.9%.", "Spin–orbit coupling, which is left out, narrows the least direct gap by 0.38 eV, and may move the onsets by as much. The absorption at 589 nm could then be much stronger. A solar cell's efficiency could be far from this one."]}, "run_times": {"this_property": ["HSE06 single point with band energies (6 atoms, 64 k-points, bands at 1 k-point): 13 s on 32 vCPUs (Intel Xeon).", "r²SCAN single point with independent-particle optics, 2 runs (6 atoms, 64 k-points): 18 s (1 k-point for the optics, 18 empty bands) and 2.0 min (52 empty bands, k·p interpolation between the k-points) on 4 vCPUs (Intel Xeon).", "Together these used 16 vCPU-minutes."]}}